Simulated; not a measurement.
{"formula": "Ba2Ca(BO3)2", "space_group": "C2/m", "property": "Raman spectrum", "method": {"name": "harmonic modes at Γ, from force constants, Born charges and Raman tensors by perturbation theory in r²SCAN, with Placzek's formula for a powder's areas at 532 nm and 300 K, off resonance", "program": "The DFT code, with our own scripts for the modes, their symmetries and their areas", "known_error": "In our tests on 40 insulators, half of 110 measured Raman lines were met within 1.4%, and nine in ten within 7%; the line of largest area was the one that is measured strongest in 8 of 10 crystals (whose spectra we took from memory), and no efficiency was set against a measured one."}, "notes": ["Strongest means of largest area. Widths aren't calculated, and a narrow line may stand taller.", "Only a few kinds of bond are examined in naming a mode's motion, so it may also stretch others.", "The remaining notes are on the crystal's structure and ground state.", "The gap in r²SCAN is typically 20 to 30% too narrow, by our tests."], "caution": "Some of these results are doubtful; see the notes after them.", "values": {"lines_allowed_by_symmetry": 15, "strongest_line_cm-1": 79, "strongest_line_percent_of_area": 29, "strongest_line_efficiency_1e-9_per_cm_per_sr": 45, "total_efficiency_1e-9_per_cm_per_sr": 150, "lines": [{"frequency_cm-1": 78, "symmetry": "Ag", "area_percent_of_strongest": 60, "kinetic_energy_and_motion": "Ba 82%, O 17%"}, {"frequency_cm-1": 79, "symmetry": "Bg", "area_percent_of_strongest": 100, "kinetic_energy_and_motion": "Ba 65%, O 32%"}, {"frequency_cm-1": 109, "symmetry": "Ag", "area_percent_of_strongest": 7, "kinetic_energy_and_motion": "Ba 85%"}, {"frequency_cm-1": 141, "symmetry": "Bg", "area_percent_of_strongest": 77, "kinetic_energy_and_motion": "O 60%, Ba 35%"}, {"frequency_cm-1": 170, "symmetry": "Ag", "area_percent_of_strongest": 26, "kinetic_energy_and_motion": "O 64%, Ba 32%"}, {"frequency_cm-1": 194, "symmetry": "Bg", "area_percent_of_strongest": 3, "kinetic_energy_and_motion": "O 99%; turns BO₃ groups"}, {"frequency_cm-1": 243, "symmetry": "Ag", "area_percent_of_strongest": 3, "kinetic_energy_and_motion": "O 86%; shifts BO₃ groups"}, {"frequency_cm-1": 265, "symmetry": "Bg", "area_percent_of_strongest": 7, "kinetic_energy_and_motion": "O 92%"}, {"frequency_cm-1": 288, "symmetry": "Ag", "area_percent_of_strongest": 11, "kinetic_energy_and_motion": "O 84%, B 16%; shifts BO₃ groups"}, {"frequency_cm-1": 573, "symmetry": "Bg", "area_percent_of_strongest": 2, "kinetic_energy_and_motion": "O 92%; bends BO₃ groups"}, {"frequency_cm-1": 586, "symmetry": "Ag", "area_percent_of_strongest": 11, "kinetic_energy_and_motion": "O 91%; bends BO₃ groups"}, {"frequency_cm-1": 776, "symmetry": "Ag", "area_percent_of_strongest": 2, "kinetic_energy_and_motion": "B 79%, O 21%; bends BO₃ groups"}, {"frequency_cm-1": 927, "symmetry": "Ag", "area_percent_of_strongest": 27, "kinetic_energy_and_motion": "O 99%; stretches B–O symmetrically"}, {"frequency_cm-1": 1192, "symmetry": "Bg", "area_percent_of_strongest": 4, "kinetic_energy_and_motion": "B 75%, O 25%; stretches B–O antisymmetrically"}, {"frequency_cm-1": 1222, "symmetry": "Ag", "area_percent_of_strongest": 3, "kinetic_energy_and_motion": "B 75%, O 25%; stretches B–O antisymmetrically"}], "optical_modes_by_where_symmetry_allows_them": {"Raman": "9Ag + 6Bg", "infrared": "6Au + 9Bu"}, "mean_electronic_permittivity": 3.22}, "structure": {"cell": {"a": 9.674, "b": 5.446, "c": 6.64, "beta": 119.52}, "sites": [["Ba", "4i", 0.2115, 0, 0.6843], ["Ca", "2a", 0, 0, 0], ["B", "4i", 0.4371, 0, 0.2449], ["O", "4i", 0.2771, 0, 0.1763], ["O", "8j", 0.0176, 0.2805, 0.2733]], "relaxed_in": "r²SCAN", "starting_structure": "a measured one from the Crystallography Open Database"}, "ground_state": {"method": "r²SCAN", "program": "dft", "energy_above_hull_meV_per_atom": 0, "magnetic_order": "none"}, "notes_on_the_results": {"notes": ["The line at 141 cm⁻¹ is 77% as strong as the strongest, so the calculation's error could make them change places.", "A spectrum might not resolve the strongest and the line at 77.6 cm⁻¹. As one line, they would have an efficiency of 71.9 × 10⁻⁹ per cm and steradian, but only vibrations that symmetry makes equal count as one line here.", "In the vibration at 79 cm⁻¹, with the largest move of an atom taken as 0.1 Å, the first-order changes of length include −0.13 to +0.13 Å for Ba–O (2.77 to 3.01 Å long, and changing most at 2.87).", "For the three strongest lines, the sites with at least 15% of the kinetic energy are: Ba (65%) and O2 (27%) in the Bg line at 79 cm⁻¹; O2 (48%) and Ba (35%) in the Bg line at 141 cm⁻¹; Ba (82%) in the Ag line at 78 cm⁻¹. An element's sites are numbered in the structure's order.", "A separate calculation of its harmonic spectrum, by frozen waves, found no imaginary mode at its own wavevectors."]}, "run_times": {"this_property": ["r²SCAN DFPT Γ-point phonons, permittivity and Born charges with their ground state (11 atoms, 60 k-points, further k-points of its own for the field's response): 18 s on 16 vCPUs (AMD EPYC).", "r²SCAN DFPT Raman tensors and χ⁽²⁾ with their ground state (11 atoms, 3×3×3 k-mesh, 4×4×4 k-mesh for the density and further k-points of its own for the field's response): 27 s on 16 vCPUs (AMD EPYC).", "Together these used 12 vCPU-minutes."]}}